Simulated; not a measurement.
{"formula": "Mg2TiO4", "space_group": "Pbam", "property": "infrared spectrum", "method": {"name": "r²SCAN, from the harmonic vibrations at Γ and the Born charges", "program": "dft", "known_error": "In our tests of r²SCAN on 200 measured infrared and Raman lines of 41 crystals, half of the frequencies were within 1.6% and nine in ten within 7%, soft ones worst, but no intensity was compared with a measurement."}, "notes": ["By symmetry, the optical modes are 6Ag + 6B1g + 3B2g + 3B3g, seen in Raman spectra alone; 3B1u + 7B2u + 7B3u, seen in infrared spectra alone; and 4Au, seen in neither.", "Only a few kinds of bond are examined in naming a mode's motion, so it may also stretch others.", "The lines are at their harmonic, transverse frequencies. Stability away from Γ wasn't calculated. Intensities are areas, averaged over directions and for a mole of the formula as it's written. A relative one has the largest as 100, and is null where symmetry forbids the line. Brackets give the direction of the field that is absorbed. Only the main shares of the kinetic energy are given.", "The remaining notes are on the crystal's structure and ground state.", "In a wide-gap oxide of Ti, V, Nb, Ta, Mo or W, the gap in r²SCAN is typically 0 to 15% below the measured edge of absorption, by our tests."], "caution": "Some of these results are doubtful; see the notes after them.", "structure": {"cell": {"a": 5.089, "b": 9.532, "c": 2.941}, "sites": [["Mg", "4g", 0.0209, 0.2903, 0], ["Ti", "2b", 0, 0, 0.5], ["O", "4g", 0.2095, 0.0786, 0], ["O", "4h", 0.206, 0.8245, 0.5]], "relaxed_in": "r²SCAN", "starting_structure": "a calculated one from the Alexandria database"}, "values": {"infrared_active_lines": 17, "strongest_line_cm-1": 33, "its_intensity_km_per_mol": 1772, "total_intensity_km_per_mol": 7597, "highest_polar_longitudinal_frequency_cm-1": 763, "lines": [{"frequency_cm-1": 31, "symmetry": "Au", "relative_intensity": null, "raman_active": false, "kinetic_energy": "Ti 99%", "motion": "stretches Ti–O"}, {"frequency_cm-1": 33, "symmetry": "B1u (∥ c)", "relative_intensity": 100, "raman_active": false, "kinetic_energy": "Ti 70%, O 22%", "motion": "stretches Ti–O"}, {"frequency_cm-1": 126, "symmetry": "Ag", "relative_intensity": null, "raman_active": true, "kinetic_energy": "O 63%, Mg 37%"}, {"frequency_cm-1": 158, "symmetry": "B2u (∥ b)", "relative_intensity": 6, "raman_active": false, "kinetic_energy": "Ti 48%, O 43%"}, {"frequency_cm-1": 178, "symmetry": "B2g", "relative_intensity": null, "raman_active": true, "kinetic_energy": "Mg 76%, O 24%"}, {"frequency_cm-1": 190, "symmetry": "Au", "relative_intensity": null, "raman_active": false, "kinetic_energy": "Mg 76%, O 24%", "motion": "stretches Mg–O"}, {"frequency_cm-1": 198, "symmetry": "B3g", "relative_intensity": null, "raman_active": true, "kinetic_energy": "Mg 89%", "motion": "stretches Mg–O"}, {"frequency_cm-1": 217, "symmetry": "B3u (∥ a)", "relative_intensity": 1, "raman_active": false, "kinetic_energy": "Mg 74%, Ti 17%"}, {"frequency_cm-1": 239, "symmetry": "B2u (∥ b)", "relative_intensity": 97, "raman_active": false, "kinetic_energy": "O 46%, Mg 33%, Ti 21%", "motion": "stretches Mg–O"}, {"frequency_cm-1": 256, "symmetry": "Au", "relative_intensity": null, "raman_active": false, "kinetic_energy": "O 86%", "motion": "stretches Ti–O"}, {"frequency_cm-1": 260, "symmetry": "B3u (∥ a)", "relative_intensity": 0, "raman_active": false, "kinetic_energy": "O 38%, Ti 32%, Mg 30%"}, {"frequency_cm-1": 261, "symmetry": "Ag", "relative_intensity": null, "raman_active": true, "kinetic_energy": "Mg 91%", "motion": "stretches Mg–O"}, {"frequency_cm-1": 285, "symmetry": "B1g", "relative_intensity": null, "raman_active": true, "kinetic_energy": "O 69%, Mg 31%"}, {"frequency_cm-1": 287, "symmetry": "B1u (∥ c)", "relative_intensity": 82, "raman_active": false, "kinetic_energy": "O 54%, Mg 45%"}, {"frequency_cm-1": 293, "symmetry": "Ag", "relative_intensity": null, "raman_active": true, "kinetic_energy": "Mg 55%, O 45%", "motion": "stretches Mg–O"}, {"frequency_cm-1": 302, "symmetry": "B1g", "relative_intensity": null, "raman_active": true, "kinetic_energy": "O 57%, Mg 43%"}, {"frequency_cm-1": 334, "symmetry": "B3u (∥ a)", "relative_intensity": 4, "raman_active": false, "kinetic_energy": "Ti 44%, Mg 37%, O 19%"}, {"frequency_cm-1": 358, "symmetry": "B3u (∥ a)", "relative_intensity": 4, "raman_active": false, "kinetic_energy": "O 88%", "motion": "stretches Mg–O"}, {"frequency_cm-1": 404, "symmetry": "Au", "relative_intensity": null, "raman_active": false, "kinetic_energy": "O 90%", "motion": "stretches Mg–O"}, {"frequency_cm-1": 409, "symmetry": "B3g", "relative_intensity": null, "raman_active": true, "kinetic_energy": "O 90%", "motion": "stretches Mg–O"}, {"frequency_cm-1": 411, "symmetry": "B2u (∥ b)", "relative_intensity": 2, "raman_active": false, "kinetic_energy": "Ti 47%, Mg 37%, O 16%"}, {"frequency_cm-1": 418, "symmetry": "B2g", "relative_intensity": null, "raman_active": true, "kinetic_energy": "O 86%", "motion": "stretches Mg–O and Ti–O"}, {"frequency_cm-1": 427, "symmetry": "B2u (∥ b)", "relative_intensity": 9, "raman_active": false, "kinetic_energy": "O 77%"}, {"frequency_cm-1": 429, "symmetry": "B3g", "relative_intensity": null, "raman_active": true, "kinetic_energy": "O 100%", "motion": "stretches Ti–O"}, {"frequency_cm-1": 443, "symmetry": "B3u (∥ a)", "relative_intensity": 7, "raman_active": false, "kinetic_energy": "O 62%, Ti 35%"}, {"frequency_cm-1": 448, "symmetry": "B1u (∥ c)", "relative_intensity": 6, "raman_active": false, "kinetic_energy": "O 84%, Mg 16%", "motion": "stretches Mg–O"}, {"frequency_cm-1": 457, "symmetry": "B2g", "relative_intensity": null, "raman_active": true, "kinetic_energy": "O 91%", "motion": "stretches Mg–O"}, {"frequency_cm-1": 466, "symmetry": "Ag", "relative_intensity": null, "raman_active": true, "kinetic_energy": "O 93%"}, {"frequency_cm-1": 490, "symmetry": "B3u (∥ a)", "relative_intensity": 83, "raman_active": false, "kinetic_energy": "O 73%", "motion": "stretches Mg–O and Ti–O"}, {"frequency_cm-1": 512, "symmetry": "B1g", "relative_intensity": null, "raman_active": true, "kinetic_energy": "Mg 94%", "motion": "stretches Mg–O"}, {"frequency_cm-1": 529, "symmetry": "B2u (∥ b)", "relative_intensity": 18, "raman_active": false, "kinetic_energy": "O 46%, Mg 39%, Ti 16%", "motion": "stretches Mg–O and Ti–O"}, {"frequency_cm-1": 535, "symmetry": "Ag", "relative_intensity": null, "raman_active": true, "kinetic_energy": "O 91%", "motion": "stretches Mg–O and Ti–O"}, {"frequency_cm-1": 538, "symmetry": "B1g", "relative_intensity": null, "raman_active": true, "kinetic_energy": "O 82%, Mg 18%", "motion": "stretches Mg–O"}, {"frequency_cm-1": 547, "symmetry": "B2u (∥ b)", "relative_intensity": 8, "raman_active": false, "kinetic_energy": "O 68%, Mg 28%", "motion": "stretches Mg–O"}, {"frequency_cm-1": 621, "symmetry": "B2u (∥ b)", "relative_intensity": 0, "raman_active": false, "kinetic_energy": "O 64%, Ti 22%", "motion": "stretches Ti–O"}, {"frequency_cm-1": 633, "symmetry": "B1g", "relative_intensity": null, "raman_active": true, "kinetic_energy": "O 97%", "motion": "stretches Ti–O"}, {"frequency_cm-1": 716, "symmetry": "Ag", "relative_intensity": null, "raman_active": true, "kinetic_energy": "O 99%", "motion": "stretches Ti–O and Mg–O"}, {"frequency_cm-1": 727, "symmetry": "B3u (∥ a)", "relative_intensity": 0, "raman_active": false, "kinetic_energy": "O 71%, Ti 28%", "motion": "stretches Ti–O"}, {"frequency_cm-1": 731, "symmetry": "B1g", "relative_intensity": null, "raman_active": true, "kinetic_energy": "O 90%", "motion": "stretches Mg–O and Ti–O"}]}, "ground_state": {"method": "r²SCAN", "program": "dft", "energy_above_hull_meV_per_atom": 67, "magnetic_order": "none"}, "notes_on_the_results": {"notes": ["The second strongest line, at 239 cm⁻¹, is 97% as strong as the strongest, so a small error could make them change places.", "The Born charges, as means over directions and each element's atoms, are 2.19 for Mg, 5.15 for Ti and −2.38 for O. A line's dipole needn't follow from the mean Born charges, since their principal values run from 3.34 to 7.10 for Ti and from −3.56 to −1.37 for O.", "The polar mode at 33 cm⁻¹ is so soft that a small error in the forces would move it far.", "The remaining notes are on the crystal's structure and ground state.", "Another structure of this formula, one from the Materials Project in space group P4_122, lies 62 meV per atom below the crystal."]}, "run_times": {"this_property": ["r²SCAN DFPT Γ-point phonons, permittivity and Born charges with their ground state (14 atoms, 64 k-points, further k-points of its own for the field's response): 29 s on 16 vCPUs (Intel Xeon).", "r²SCAN DFPT Γ-point phonons with their ground state (14 atoms, 252 k-points): 54 s on 16 vCPUs (Intel Xeon).", "Together these used 22 vCPU-minutes."]}}